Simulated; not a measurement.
{"material": "amorphous Sr₀.₅Ta₀.₅O₁.₀₇N₀.₄₆ on 4H-SiC", "family": "amorphous insulators on GaN and silicon carbide", "design": {"channel": "4H-SiC", "host": "Ta", "guest": "Sr", "share": 0.5, "nitrogen": 0.3}, "what": "one periodic stack of amorphous Sr₀.₅Ta₀.₅O₁.₀₇N₀.₄₆ and 4H-SiC(0001), with two interfaces", "formula": "Sr19Ta19C120H24N21O47Si120", "method": "Quenched from the melt with the learned potential PET-MAD, and partly relaxed in r²SCAN with the channel's inner planes held. The barriers use this stack's line-up, HSE06 edges for the channel, and dielectric-dependent PBE0 edges for the vibrating glass. The channel is two mirrored halves, whose backs are capped with hydrogen and face each other across a gap.", "check_against_measurements": {"summary": "Barriers for holes were compared with 18 photoemission values from three groups, mostly of simple oxides on GaN. A change of insulator within one group's values was 0.63 eV off, against 1.03 eV for predicting no change, but among the metal oxides alone it was hardly better than predicting no change. Barriers for electrons failed the same check (1.6 eV off, no better than no change), and oxynitrides, the interface's own dipole and the other properties are unchecked.", "properties": {"barrier for holes": {"bar": "missed, with an error in a change of 0.63 eV, where 0.5 was allowed and predicting no change gives 1.03", "least_change_taken_as_resolved": "0.65 eV"}}, "failed": {"barrier for electrons": "an error in a change of 1.63 eV, against a bar of 0.50 and 1.60 for predicting no change"}}, "known_limit": "Against 12 measured cases on GaN and SiC, ten of this method's conduction edges were within about 0.8 eV, as often high as low. MgO's was about 3 eV too low, and that of an oxide of Al and Ti 1.5 eV too high. So a change in the barrier for electrons between insulators was no better than predicting none.", "caveats": ["By our own rule, a cell is partly crystallised if its cations' strongest Bragg peak is over half a perfect crystal's. Glassy ones have 0.15 to 0.4 of it, and some lie between.", "The hybrid's gaps of these glasses can miss those of real films by about 2 eV either way. Silica's is 9.9 eV against a measured 8.9 (Afanas'ev and Stesmans, 2000), and MgO's barriers on GaN are 2.3 eV for holes and 0.1 for electrons, against a measured 1.2 and 2.8 (Supardan and colleagues, 2019)."], "quench_ps": 13.8, "partly_crystallised": false, "strongest_bragg_peak_of_the_cations": 0.244, "barriers_ev": {"electrons": 0.232, "holes": 1.313}, "r2scan_gap_at_one_k_point_ev": 1.81, "largest_force_left_ev_angstrom": 0.483, "structure_from_learned_potential": {"lattice_angstrom": [[9.228, 5.328, 0.0], [-9.228, 5.328, 0.0], [0.0, 0.0, 47.186]], "sites_fractional": [["Si", 0.0029, 0.5122, 0.5827], ["Si", 0.176, 0.8442, 0.5828], ["Si", 0.9994, 0.0041, 0.5811], ["Si", 0.1656, 0.3382, 0.5813], ["Si", 0.3324, 0.6683, 0.5814], ["Si", 0.3294, 0.17, 0.5795], ["Si", 0.4993, 0.4998, 0.5788], ["Si", 0.6677, 0.8401, 0.5821], ["Si", 0.5013, 0.0083, 0.582], ["Si", 0.6683, 0.3374, 0.576], ["Si", 0.8234, 0.6655, 0.5847], ["Si", 0.8378, 0.1759, 0.5806], ["C", 0.1709, 0.6752, 0.5682], ["C", 0.3359, 0.0068, 0.5671], ["C", 0.1639, 0.1703, 0.5669], ["C", 0.334, 0.5028, 0.5673], ["C", 0.5, 0.8382, 0.5693], ["C", 0.498, 0.3349, 0.566], ["C", 0.6646, 0.6708, 0.5683], ["C", 0.8336, 0.0043, 0.568], ["C", 0.6678, 0.1689, 0.5661], ["C", 0.8347, 0.5083, 0.5675], ["C", 0.9984, 0.8332, 0.5706], ["C", 0.0028, 0.3431, 0.5678], ["Si", 0.1674, 0.6683, 0.5281], ["Si", 0.3336, 0.0006, 0.5274], ["Si", 0.1656, 0.167, 0.5273], ["Si", 0.3331, 0.5004, 0.5274], ["Si", 0.4999, 0.8343, 0.5282], ["Si", 0.499, 0.3333, 0.5264], ["Si", 0.6669, 0.6677, 0.5278], ["Si", 0.8334, 0.0007, 0.5278], ["Si", 0.6667, 0.1662, 0.5269], ["Si", 0.8348, 0.5027, 0.5276], ["Si", 0.9993, 0.8323, 0.5288], ["Si", 0.0005, 0.3353, 0.5279], ["C", 0.1667, 0.5, 0.5142], ["C", 0.3333, 0.8333, 0.5142], ["C", 0.1667, 1.0, 0.5142], ["C", 0.3333, 0.3333, 0.5142], ["C", 0.5, 0.6667, 0.5142], ["C", 0.5, 0.1667, 0.5142], ["C", 0.6667, 0.5, 0.5142], ["C", 0.8333, 0.8333, 0.5142], ["C", 0.6667, 1.0, 0.5142], ["C", 0.8333, 0.3333, 0.5142], ["C", 0.0, 0.6667, 0.5142], ["C", 0.0, 0.1667, 0.5142], ["Si", 0.1667, 0.5, 0.4741], ["Si", 0.3333, 0.8333, 0.4741], ["Si", 0.1667, 1.0, 0.4741], ["Si", 0.3333, 0.3333, 0.4741], ["Si", 0.5, 0.6667, 0.4741], ["Si", 0.5, 0.1667, 0.4741], ["Si", 0.6667, 0.5, 0.4741], ["Si", 0.8333, 0.8333, 0.4741], ["Si", 0.6667, 1.0, 0.4741], ["Si", 0.8333, 0.3333, 0.4741], ["Si", 0.0, 0.6667, 0.4741], ["Si", 0.0, 0.1667, 0.4741], ["C", 0.1667, 0.6667, 0.4607], ["C", 0.3333, 0.0, 0.4607], ["C", 0.1667, 0.1667, 0.4607], ["C", 0.3333, 0.5, 0.4607], ["C", 0.5, 0.8333, 0.4607], ["C", 0.5, 0.3333, 0.4607], ["C", 0.6667, 0.6667, 0.4607], ["C", 0.8333, 0.0, 0.4607], ["C", 0.6667, 0.1667, 0.4607], ["C", 0.8333, 0.5, 0.4607], ["C", 0.0, 0.8333, 0.4607], ["C", 0.0, 0.3333, 0.4607], ["Si", 0.1667, 0.6667, 0.4207], ["Si", 0.3333, 0.0, 0.4207], ["Si", 0.1667, 0.1667, 0.4207], ["Si", 0.3333, 0.5, 0.4207], ["Si", 0.5, 0.8333, 0.4207], ["Si", 0.5, 0.3333, 0.4207], ["Si", 0.6667, 0.6667, 0.4207], ["Si", 0.8333, 0.0, 0.4207], ["Si", 0.6667, 0.1667, 0.4207], ["Si", 0.8333, 0.5, 0.4207], ["Si", 0.0, 0.8333, 0.4207], ["Si", 0.0, 0.3333, 0.4207], ["C", 1.0, 0.5, 0.4075], ["C", 0.1667, 0.8333, 0.4075], ["C", 0.0, 0.0, 0.4075], ["C", 0.1667, 0.3333, 0.4075], ["C", 0.3333, 0.6667, 0.4075], ["C", 0.3333, 0.1667, 0.4075], ["C", 0.5, 0.5, 0.4075], ["C", 0.6667, 0.8333, 0.4075], ["C", 0.5, 1.0, 0.4075], ["C", 0.6667, 0.3333, 0.4075], ["C", 0.8333, 0.6667, 0.4075], ["C", 0.8333, 0.1667, 0.4075], ["Si", 1.0, 0.5, 0.3673], ["Si", 0.1667, 0.8333, 0.3673], ["Si", 0.0, 0.0, 0.3673], ["Si", 0.1667, 0.3333, 0.3673], ["Si", 0.3333, 0.6667, 0.3673], ["Si", 0.3333, 0.1667, 0.3673], ["Si", 0.5, 0.5, 0.3673], ["Si", 0.6667, 0.8333, 0.3673], ["Si", 0.5, 1.0, 0.3673], ["Si", 0.6667, 0.3333, 0.3673], ["Si", 0.8333, 0.6667, 0.3673], ["Si", 0.8333, 0.1667, 0.3673], ["C", 0.1667, 0.6667, 0.354], ["C", 0.3333, 0.0, 0.354], ["C", 0.1667, 0.1667, 0.354], ["C", 0.3333, 0.5, 0.354], ["C", 0.5, 0.8333, 0.354], ["C", 0.5, 0.3333, 0.354], ["C", 0.6667, 0.6667, 0.354], ["C", 0.8333, 0.0, 0.354], ["C", 0.6667, 0.1667, 0.354], ["C", 0.8333, 0.5, 0.354], ["C", 0.0, 0.8333, 0.354], ["C", 0.0, 0.3333, 0.354], ["H", 0.1667, 0.6667, 0.3313], ["H", 0.3333, 0.0, 0.3313], ["H", 0.1667, 0.1667, 0.3313], ["H", 0.3333, 0.5, 0.3313], ["H", 0.5, 0.8333, 0.3313], ["H", 0.5, 0.3333, 0.3313], ["H", 0.6667, 0.6667, 0.3313], ["H", 0.8333, 0.0, 0.3313], ["H", 0.6667, 0.1667, 0.3313], ["H", 0.8333, 0.5, 0.3313], ["H", 0.0, 0.8333, 0.3313], ["H", 0.0, 0.3333, 0.3313], ["Si", 0.9997, 0.4983, 0.9981], ["Si", 0.1597, 0.8302, 0.0005], ["Si", 0.0021, 0.0042, 0.9989], ["Si", 0.1697, 0.3354, 0.9991], ["Si", 0.3352, 0.6623, 0.0022], ["Si", 0.3322, 0.1579, 0.997], ["Si", 0.4965, 0.4943, 0.9996], ["Si", 0.6688, 0.834, 0.0091], ["Si", 0.4984, 0.9981, 0.0003], ["Si", 0.6641, 0.3307, 0.9966], ["Si", 0.8325, 0.672, 0.9975], ["Si", 0.8276, 0.1655, 0.9997], ["C", 0.1665, 0.6652, 0.0131], ["C", 0.331, 0.9945, 0.0133], ["C", 0.1698, 0.1677, 0.0122], ["C", 0.3335, 0.4974, 0.0147], ["C", 0.5005, 0.8335, 0.014], ["C", 0.498, 0.328, 0.012], ["C", 0.6651, 0.6645, 0.0135], ["C", 0.8345, 0.0019, 0.014], ["C", 0.6624, 0.1654, 0.0131], ["C", 0.832, 0.5016, 0.0109], ["C", 0.9964, 0.8343, 0.0132], ["C", 0.9987, 0.3313, 0.0125], ["Si", 0.1658, 0.6658, 0.0532], ["Si", 0.3331, 0.9999, 0.0531], ["Si", 0.1682, 0.1672, 0.0525], ["Si", 0.3326, 0.4983, 0.0538], ["Si", 0.4993, 0.8337, 0.0546], ["Si", 0.4991, 0.3315, 0.0523], ["Si", 0.6667, 0.6651, 0.0541], ["Si", 0.8348, 0.0015, 0.0543], ["Si", 0.6657, 0.1675, 0.053], ["Si", 0.8331, 0.5002, 0.0519], ["Si", 0.9995, 0.8334, 0.053], ["Si", 0.9999, 0.3335, 0.0527], ["C", 0.1667, 0.5, 0.0666], ["C", 0.3333, 0.8333, 0.0666], ["C", 0.1667, 1.0, 0.0666], ["C", 0.3333, 0.3333, 0.0666], ["C", 0.5, 0.6667, 0.0666], ["C", 0.5, 0.1667, 0.0666], ["C", 0.6667, 0.5, 0.0666], ["C", 0.8333, 0.8333, 0.0666], ["C", 0.6667, 1.0, 0.0666], ["C", 0.8333, 0.3333, 0.0666], ["C", 0.0, 0.6667, 0.0666], ["C", 0.0, 0.1667, 0.0666], ["Si", 0.1667, 0.5, 0.1067], ["Si", 0.3333, 0.8333, 0.1067], ["Si", 0.1667, 1.0, 0.1067], ["Si", 0.3333, 0.3333, 0.1067], ["Si", 0.5, 0.6667, 0.1067], ["Si", 0.5, 0.1667, 0.1067], ["Si", 0.6667, 0.5, 0.1067], ["Si", 0.8333, 0.8333, 0.1067], ["Si", 0.6667, 1.0, 0.1067], ["Si", 0.8333, 0.3333, 0.1067], ["Si", 0.0, 0.6667, 0.1067], ["Si", 0.0, 0.1667, 0.1067], ["C", 0.1667, 0.6667, 0.1201], ["C", 0.3333, 0.0, 0.1201], ["C", 0.1667, 0.1667, 0.1201], ["C", 0.3333, 0.5, 0.1201], ["C", 0.5, 0.8333, 0.1201], ["C", 0.5, 0.3333, 0.1201], ["C", 0.6667, 0.6667, 0.1201], ["C", 0.8333, 0.0, 0.1201], ["C", 0.6667, 0.1667, 0.1201], ["C", 0.8333, 0.5, 0.1201], ["C", 0.0, 0.8333, 0.1201], ["C", 0.0, 0.3333, 0.1201], ["Si", 0.1667, 0.6667, 0.1601], ["Si", 0.3333, 0.0, 0.1601], ["Si", 0.1667, 0.1667, 0.1601], ["Si", 0.3333, 0.5, 0.1601], ["Si", 0.5, 0.8333, 0.1601], ["Si", 0.5, 0.3333, 0.1601], ["Si", 0.6667, 0.6667, 0.1601], ["Si", 0.8333, 0.0, 0.1601], ["Si", 0.6667, 0.1667, 0.1601], ["Si", 0.8333, 0.5, 0.1601], ["Si", 0.0, 0.8333, 0.1601], ["Si", 0.0, 0.3333, 0.1601], ["C", 1.0, 0.5, 0.1733], ["C", 0.1667, 0.8333, 0.1733], ["C", 0.0, 0.0, 0.1733], ["C", 0.1667, 0.3333, 0.1733], ["C", 0.3333, 0.6667, 0.1733], ["C", 0.3333, 0.1667, 0.1733], ["C", 0.5, 0.5, 0.1733], ["C", 0.6667, 0.8333, 0.1733], ["C", 0.5, 1.0, 0.1733], ["C", 0.6667, 0.3333, 0.1733], ["C", 0.8333, 0.6667, 0.1733], ["C", 0.8333, 0.1667, 0.1733], ["Si", 1.0, 0.5, 0.2134], ["Si", 0.1667, 0.8333, 0.2134], ["Si", 0.0, 0.0, 0.2134], ["Si", 0.1667, 0.3333, 0.2134], ["Si", 0.3333, 0.6667, 0.2134], ["Si", 0.3333, 0.1667, 0.2134], ["Si", 0.5, 0.5, 0.2134], ["Si", 0.6667, 0.8333, 0.2134], ["Si", 0.5, 1.0, 0.2134], ["Si", 0.6667, 0.3333, 0.2134], ["Si", 0.8333, 0.6667, 0.2134], ["Si", 0.8333, 0.1667, 0.2134], ["C", 0.1667, 0.6667, 0.2268], ["C", 0.3333, 0.0, 0.2268], ["C", 0.1667, 0.1667, 0.2268], ["C", 0.3333, 0.5, 0.2268], ["C", 0.5, 0.8333, 0.2268], ["C", 0.5, 0.3333, 0.2268], ["C", 0.6667, 0.6667, 0.2268], ["C", 0.8333, 0.0, 0.2268], ["C", 0.6667, 0.1667, 0.2268], ["C", 0.8333, 0.5, 0.2268], ["C", 0.0, 0.8333, 0.2268], ["C", 0.0, 0.3333, 0.2268], ["H", 0.1667, 0.6667, 0.2495], ["H", 0.3333, 0.0, 0.2495], ["H", 0.1667, 0.1667, 0.2495], ["H", 0.3333, 0.5, 0.2495], ["H", 0.5, 0.8333, 0.2495], ["H", 0.5, 0.3333, 0.2495], ["H", 0.6667, 0.6667, 0.2495], ["H", 0.8333, 0.0, 0.2495], ["H", 0.6667, 0.1667, 0.2495], ["H", 0.8333, 0.5, 0.2495], ["H", 0.0, 0.8333, 0.2495], ["H", 0.0, 0.3333, 0.2495], ["N", 0.4989, 0.663, 0.664], ["O", 0.1457, 0.8301, 0.9658], ["N", 0.2087, 0.6183, 0.8682], ["O", 0.8693, 0.3533, 0.9008], ["Sr", 0.0178, 0.7421, 0.648], ["Sr", 0.3666, 0.3312, 0.9307], ["O", 0.9935, 0.0182, 0.9655], ["Sr", 0.8948, 0.2584, 0.8125], ["O", 0.6264, 0.6638, 0.8386], ["O", 0.8426, 0.6975, 0.7361], ["N", 0.6088, 0.8014, 0.7835], ["Sr", 0.819, 0.4829, 0.7067], ["O", 0.7574, 0.9556, 0.9121], ["O", 0.9902, 0.1684, 0.6667], ["N", 0.3616, 0.9978, 0.9031], ["N", 0.8339, 0.1909, 0.6163], ["O", 0.5974, 0.9891, 0.831], ["O", 0.2036, 0.3212, 0.7443], ["Ta", 0.1262, 0.1652, 0.6424], ["O", 0.6637, 0.3408, 0.6105], ["Ta", 0.0779, 0.4118, 0.7437], ["Ta", 0.2075, 0.7854, 0.8857], ["O", 0.2249, 0.8688, 0.8473], ["O", 0.0464, 0.6234, 0.6869], ["Ta", 0.6591, 0.4558, 0.6444], ["O", 0.3622, 0.8678, 0.7814], ["Ta", 0.8271, 0.0867, 0.6958], ["N", 0.0163, 0.5026, 0.9619], ["O", 0.2257, 0.5799, 0.7304], ["O", 0.4438, 0.1186, 0.8005], ["Sr", 0.9636, 0.8798, 0.9263], ["O", 0.2218, 0.1608, 0.7914], ["O", 0.2094, 0.8774, 0.617], ["Sr", 0.9196, 0.7154, 0.8405], ["O", 0.8223, 0.6918, 0.9634], ["N", 0.7814, 0.6467, 0.6217], ["N", 0.5065, 0.0359, 0.6183], ["N", 0.7925, 0.8921, 0.6816], ["O", 0.7021, 0.1349, 0.7785], ["Sr", 0.9832, 0.1946, 0.9329], ["Ta", 0.5808, 0.6224, 0.7994], ["Ta", 0.6944, 0.7593, 0.6517], ["N", 0.64, 0.9947, 0.7192], ["N", 0.1783, 0.3437, 0.6177], ["Ta", 0.3215, 0.953, 0.9432], ["O", 0.0059, 0.016, 0.6161], ["O", 0.6928, 0.5831, 0.6756], ["N", 0.2417, 0.7352, 0.9249], ["O", 0.5699, 0.2483, 0.7209], ["O", 0.7996, 0.4149, 0.6563], ["O", 0.1854, 0.3573, 0.9646], ["Sr", 0.6225, 0.7361, 0.7223], ["O", 0.2787, 0.3668, 0.6668], ["O", 0.1099, 0.4006, 0.7854], ["Ta", 0.9107, 0.6599, 0.7692], ["O", 0.0122, 0.5412, 0.6161], ["Ta", 0.2847, 0.3578, 0.7821], ["Sr", 0.0294, 0.4193, 0.6569], ["N", 0.0348, 0.2683, 0.8579], ["Ta", 0.3545, 0.0615, 0.6444], ["Sr", 0.709, 0.8909, 0.864], ["O", 0.4872, 0.972, 0.9647], ["Sr", 0.665, 0.1319, 0.9276], ["Ta", 0.1066, 0.1374, 0.8651], ["Sr", 0.5929, 0.7259, 0.9403], ["Ta", 0.5578, 0.0922, 0.6996], ["O", 0.4942, 0.4783, 0.6154], ["O", 0.008, 0.724, 0.8916], ["Sr", 0.2173, 0.7878, 0.7168], ["O", 0.3137, 0.1692, 0.6142], ["N", 0.5088, 0.2464, 0.6584], ["Sr", 0.6134, 0.3133, 0.7708], ["O", 0.5034, 0.5016, 0.9661], ["O", 0.8066, 0.1476, 0.9664], ["O", 0.3551, 0.6598, 0.9679], ["O", 0.3313, 0.6466, 0.6163], ["O", 0.5318, 0.5588, 0.9049], ["N", 0.3314, 0.1229, 0.9612], ["N", 0.946, 0.2698, 0.7177], ["Ta", 0.6833, 0.1932, 0.6346], ["O", 0.9415, 0.4669, 0.8411], ["Ta", 0.0261, 0.4322, 0.874], ["Sr", 0.3882, 0.5064, 0.8648], ["Ta", 0.2614, 0.9996, 0.7815], ["Sr", 0.8254, 0.5142, 0.9321], ["Ta", 0.1892, 0.5545, 0.9425], ["O", 0.6763, 0.8431, 0.6169], ["Ta", 0.5641, 0.9546, 0.7919], ["O", 0.9408, 0.5, 0.7579], ["O", 0.1194, 0.1178, 0.9036], ["O", 0.2808, 0.0293, 0.7434], ["Ta", 0.3657, 0.5127, 0.6381], ["O", 0.302, 0.2357, 0.8552], ["O", 0.9605, 0.956, 0.8519], ["Sr", 0.4316, 0.1006, 0.8516], ["O", 0.3814, 0.9591, 0.681], ["N", 0.4778, 0.4545, 0.7696], ["N", 0.0796, 0.8122, 0.7883], ["N", 0.7552, 0.5916, 0.7949], ["Sr", 0.3199, 0.2367, 0.7063], ["N", 0.1925, 0.056, 0.665], ["O", 0.1598, 0.4303, 0.9105], ["Sr", 0.2064, 0.659, 0.814], ["N", 0.7198, 0.1535, 0.6739], ["O", 0.6659, 0.3222, 0.9623], ["O", 0.3636, 0.5155, 0.8118]]}, "structure_after_r2scan": {"lattice_angstrom": [[9.228, 5.328, 0.0], [-9.228, 5.328, 0.0], [0.0, 0.0, 47.186]], "sites_fractional": [["Si", 0.0024, 0.5099, 0.5821], ["Si", 0.1744, 0.8404, 0.5828], ["Si", 0.9991, 0.0019, 0.5808], ["Si", 0.1657, 0.3346, 0.5808], ["Si", 0.3328, 0.6651, 0.5817], ["Si", 0.329, 0.167, 0.5794], ["Si", 0.4987, 0.4961, 0.5785], ["Si", 0.6667, 0.839, 0.581], ["Si", 0.5006, 0.006, 0.5815], ["Si", 0.6673, 0.3355, 0.5769], ["Si", 0.8241, 0.6635, 0.585], ["Si", 0.837, 0.1737, 0.5802], ["C", 0.1711, 0.6726, 0.5683], ["C", 0.3344, 0.0036, 0.5671], ["C", 0.1638, 0.1673, 0.5667], ["C", 0.3341, 0.5006, 0.5672], ["C", 0.4986, 0.8357, 0.569], ["C", 0.4977, 0.3319, 0.566], ["C", 0.6646, 0.6688, 0.5685], ["C", 0.8338, 0.0027, 0.5676], ["C", 0.6673, 0.168, 0.5662], ["C", 0.8335, 0.5057, 0.5677], ["C", 0.998, 0.8312, 0.5707], ["C", 0.0026, 0.3409, 0.5677], ["Si", 0.1678, 0.668, 0.5281], ["Si", 0.3334, 0.0001, 0.5274], ["Si", 0.1657, 0.1666, 0.5272], ["Si", 0.3331, 0.5001, 0.5273], ["Si", 0.4994, 0.8337, 0.528], ["Si", 0.4989, 0.3325, 0.5265], ["Si", 0.6669, 0.6672, 0.5278], ["Si", 0.8335, 0.0006, 0.5275], ["Si", 0.6666, 0.1662, 0.5269], ["Si", 0.8343, 0.5022, 0.5277], ["Si", 0.9992, 0.8317, 0.5288], ["Si", 0.0006, 0.335, 0.5277], ["C", 0.1667, 0.5, 0.5142], ["C", 0.3333, 0.8333, 0.5142], ["C", 0.1667, 1.0, 0.5142], ["C", 0.3333, 0.3333, 0.5142], ["C", 0.5, 0.6667, 0.5142], ["C", 0.5, 0.1667, 0.5142], ["C", 0.6667, 0.5, 0.5142], ["C", 0.8333, 0.8333, 0.5142], ["C", 0.6667, 1.0, 0.5142], ["C", 0.8333, 0.3333, 0.5142], ["C", 0.0, 0.6667, 0.5142], ["C", 0.0, 0.1667, 0.5142], ["Si", 0.1667, 0.5, 0.4741], ["Si", 0.3333, 0.8333, 0.4741], ["Si", 0.1667, 1.0, 0.4741], ["Si", 0.3333, 0.3333, 0.4741], ["Si", 0.5, 0.6667, 0.4741], ["Si", 0.5, 0.1667, 0.4741], ["Si", 0.6667, 0.5, 0.4741], ["Si", 0.8333, 0.8333, 0.4741], ["Si", 0.6667, 1.0, 0.4741], ["Si", 0.8333, 0.3333, 0.4741], ["Si", 0.0, 0.6667, 0.4741], ["Si", 0.0, 0.1667, 0.4741], ["C", 0.1667, 0.6667, 0.4607], ["C", 0.3333, 0.0, 0.4607], ["C", 0.1667, 0.1667, 0.4607], ["C", 0.3333, 0.5, 0.4607], ["C", 0.5, 0.8333, 0.4607], ["C", 0.5, 0.3333, 0.4607], ["C", 0.6667, 0.6667, 0.4607], ["C", 0.8333, 0.0, 0.4607], ["C", 0.6667, 0.1667, 0.4607], ["C", 0.8333, 0.5, 0.4607], ["C", 0.0, 0.8333, 0.4607], ["C", 0.0, 0.3333, 0.4607], ["Si", 0.1667, 0.6667, 0.4207], ["Si", 0.3333, 0.0, 0.4207], ["Si", 0.1667, 0.1667, 0.4207], ["Si", 0.3333, 0.5, 0.4207], ["Si", 0.5, 0.8333, 0.4207], ["Si", 0.5, 0.3333, 0.4207], ["Si", 0.6667, 0.6667, 0.4207], ["Si", 0.8333, 0.0, 0.4207], ["Si", 0.6667, 0.1667, 0.4207], ["Si", 0.8333, 0.5, 0.4207], ["Si", 0.0, 0.8333, 0.4207], ["Si", 0.0, 0.3333, 0.4207], ["C", 1.0, 0.5, 0.4075], ["C", 0.1667, 0.8333, 0.4075], ["C", 0.0, 0.0, 0.4075], ["C", 0.1667, 0.3333, 0.4075], ["C", 0.3333, 0.6667, 0.4075], ["C", 0.3333, 0.1667, 0.4075], ["C", 0.5, 0.5, 0.4075], ["C", 0.6667, 0.8333, 0.4075], ["C", 0.5, 1.0, 0.4075], ["C", 0.6667, 0.3333, 0.4075], ["C", 0.8333, 0.6667, 0.4075], ["C", 0.8333, 0.1667, 0.4075], ["Si", 1.0, 0.5, 0.3673], ["Si", 0.1667, 0.8333, 0.3673], ["Si", 0.0, 0.0, 0.3673], ["Si", 0.1667, 0.3333, 0.3673], ["Si", 0.3333, 0.6667, 0.3673], ["Si", 0.3333, 0.1667, 0.3673], ["Si", 0.5, 0.5, 0.3673], ["Si", 0.6667, 0.8333, 0.3673], ["Si", 0.5, 1.0, 0.3673], ["Si", 0.6667, 0.3333, 0.3673], ["Si", 0.8333, 0.6667, 0.3673], ["Si", 0.8333, 0.1667, 0.3673], ["C", 0.1667, 0.6667, 0.354], ["C", 0.3333, 0.0, 0.354], ["C", 0.1667, 0.1667, 0.354], ["C", 0.3333, 0.5, 0.354], ["C", 0.5, 0.8333, 0.354], ["C", 0.5, 0.3333, 0.354], ["C", 0.6667, 0.6667, 0.354], ["C", 0.8333, 0.0, 0.354], ["C", 0.6667, 0.1667, 0.354], ["C", 0.8333, 0.5, 0.354], ["C", 0.0, 0.8333, 0.354], ["C", 0.0, 0.3333, 0.354], ["H", 0.1667, 0.6667, 0.3313], ["H", 0.3333, 0.0, 0.3313], ["H", 0.1667, 0.1667, 0.3313], ["H", 0.3333, 0.5, 0.3313], ["H", 0.5, 0.8333, 0.3313], ["H", 0.5, 0.3333, 0.3313], ["H", 0.6667, 0.6667, 0.3313], ["H", 0.8333, 0.0, 0.3313], ["H", 0.6667, 0.1667, 0.3313], ["H", 0.8333, 0.5, 0.3313], ["H", 0.0, 0.8333, 0.3313], ["H", 0.0, 0.3333, 0.3313], ["Si", 0.0007, 0.4965, 0.9984], ["Si", 0.1607, 0.8299, 0.0006], ["Si", 0.0017, 0.0025, 0.9994], ["Si", 0.1696, 0.334, 0.999], ["Si", 0.3353, 0.6622, 0.002], ["Si", 0.3326, 0.1577, 0.9969], ["Si", 0.4965, 0.4936, 0.9995], ["Si", 0.6698, 0.8337, 0.0096], ["Si", 0.5, 0.9977, 0.0006], ["Si", 0.665, 0.3298, 0.9963], ["Si", 0.8327, 0.6684, 0.9979], ["Si", 0.83, 0.1652, 0.9994], ["C", 0.1672, 0.665, 0.013], ["C", 0.3322, 0.9945, 0.0132], ["C", 0.1701, 0.1668, 0.0122], ["C", 0.3338, 0.4973, 0.0143], ["C", 0.5009, 0.8324, 0.0141], ["C", 0.4989, 0.328, 0.0117], ["C", 0.6653, 0.6635, 0.0133], ["C", 0.8351, 0.0015, 0.0142], ["C", 0.6643, 0.1651, 0.0128], ["C", 0.8327, 0.4994, 0.011], ["C", 0.9967, 0.8327, 0.0132], ["C", 0.9996, 0.3303, 0.0126], ["Si", 0.1659, 0.6657, 0.0531], ["Si", 0.3333, 1.0, 0.0531], ["Si", 0.1684, 0.1671, 0.0524], ["Si", 0.3325, 0.4981, 0.0536], ["Si", 0.4994, 0.8335, 0.0547], ["Si", 0.4991, 0.3313, 0.0521], ["Si", 0.6666, 0.6651, 0.0541], ["Si", 0.8347, 0.0013, 0.0544], ["Si", 0.666, 0.1675, 0.0528], ["Si", 0.8333, 0.4998, 0.0519], ["Si", 0.9996, 0.833, 0.053], ["Si", 0.9999, 0.3331, 0.0526], ["C", 0.1667, 0.5, 0.0666], ["C", 0.3333, 0.8333, 0.0666], ["C", 0.1667, 1.0, 0.0666], ["C", 0.3333, 0.3333, 0.0666], ["C", 0.5, 0.6667, 0.0666], ["C", 0.5, 0.1667, 0.0666], ["C", 0.6667, 0.5, 0.0666], ["C", 0.8333, 0.8333, 0.0666], ["C", 0.6667, 1.0, 0.0666], ["C", 0.8333, 0.3333, 0.0666], ["C", 0.0, 0.6667, 0.0666], ["C", 0.0, 0.1667, 0.0666], ["Si", 0.1667, 0.5, 0.1067], ["Si", 0.3333, 0.8333, 0.1067], ["Si", 0.1667, 1.0, 0.1067], ["Si", 0.3333, 0.3333, 0.1067], ["Si", 0.5, 0.6667, 0.1067], ["Si", 0.5, 0.1667, 0.1067], ["Si", 0.6667, 0.5, 0.1067], ["Si", 0.8333, 0.8333, 0.1067], ["Si", 0.6667, 1.0, 0.1067], ["Si", 0.8333, 0.3333, 0.1067], ["Si", 0.0, 0.6667, 0.1067], ["Si", 0.0, 0.1667, 0.1067], ["C", 0.1667, 0.6667, 0.1201], ["C", 0.3333, 0.0, 0.1201], ["C", 0.1667, 0.1667, 0.1201], ["C", 0.3333, 0.5, 0.1201], ["C", 0.5, 0.8333, 0.1201], ["C", 0.5, 0.3333, 0.1201], ["C", 0.6667, 0.6667, 0.1201], ["C", 0.8333, 0.0, 0.1201], ["C", 0.6667, 0.1667, 0.1201], ["C", 0.8333, 0.5, 0.1201], ["C", 0.0, 0.8333, 0.1201], ["C", 0.0, 0.3333, 0.1201], ["Si", 0.1667, 0.6667, 0.1601], ["Si", 0.3333, 0.0, 0.1601], ["Si", 0.1667, 0.1667, 0.1601], ["Si", 0.3333, 0.5, 0.1601], ["Si", 0.5, 0.8333, 0.1601], ["Si", 0.5, 0.3333, 0.1601], ["Si", 0.6667, 0.6667, 0.1601], ["Si", 0.8333, 0.0, 0.1601], ["Si", 0.6667, 0.1667, 0.1601], ["Si", 0.8333, 0.5, 0.1601], ["Si", 0.0, 0.8333, 0.1601], ["Si", 0.0, 0.3333, 0.1601], ["C", 1.0, 0.5, 0.1733], ["C", 0.1667, 0.8333, 0.1733], ["C", 0.0, 0.0, 0.1733], ["C", 0.1667, 0.3333, 0.1733], ["C", 0.3333, 0.6667, 0.1733], ["C", 0.3333, 0.1667, 0.1733], ["C", 0.5, 0.5, 0.1733], ["C", 0.6667, 0.8333, 0.1733], ["C", 0.5, 1.0, 0.1733], ["C", 0.6667, 0.3333, 0.1733], ["C", 0.8333, 0.6667, 0.1733], ["C", 0.8333, 0.1667, 0.1733], ["Si", 1.0, 0.5, 0.2134], ["Si", 0.1667, 0.8333, 0.2134], ["Si", 0.0, 0.0, 0.2134], ["Si", 0.1667, 0.3333, 0.2134], ["Si", 0.3333, 0.6667, 0.2134], ["Si", 0.3333, 0.1667, 0.2134], ["Si", 0.5, 0.5, 0.2134], ["Si", 0.6667, 0.8333, 0.2134], ["Si", 0.5, 1.0, 0.2134], ["Si", 0.6667, 0.3333, 0.2134], ["Si", 0.8333, 0.6667, 0.2134], ["Si", 0.8333, 0.1667, 0.2134], ["C", 0.1667, 0.6667, 0.2268], ["C", 0.3333, 0.0, 0.2268], ["C", 0.1667, 0.1667, 0.2268], ["C", 0.3333, 0.5, 0.2268], ["C", 0.5, 0.8333, 0.2268], ["C", 0.5, 0.3333, 0.2268], ["C", 0.6667, 0.6667, 0.2268], ["C", 0.8333, 0.0, 0.2268], ["C", 0.6667, 0.1667, 0.2268], ["C", 0.8333, 0.5, 0.2268], ["C", 0.0, 0.8333, 0.2268], ["C", 0.0, 0.3333, 0.2268], ["H", 0.1667, 0.6667, 0.2495], ["H", 0.3333, 0.0, 0.2495], ["H", 0.1667, 0.1667, 0.2495], ["H", 0.3333, 0.5, 0.2495], ["H", 0.5, 0.8333, 0.2495], ["H", 0.5, 0.3333, 0.2495], ["H", 0.6667, 0.6667, 0.2495], ["H", 0.8333, 0.0, 0.2495], ["H", 0.6667, 0.1667, 0.2495], ["H", 0.8333, 0.5, 0.2495], ["H", 0.0, 0.8333, 0.2495], ["H", 0.0, 0.3333, 0.2495], ["N", 0.5217, 0.6351, 0.662], ["O", 0.1484, 0.8308, 0.9659], ["N", 0.1917, 0.6182, 0.864], ["O", 0.8788, 0.3387, 0.8995], ["Sr", 0.0225, 0.7256, 0.6512], ["Sr", 0.371, 0.3332, 0.9312], ["O", 0.9932, 0.0143, 0.966], ["Sr", 0.8954, 0.1617, 0.8208], ["O", 0.6247, 0.6185, 0.8375], ["O", 0.8701, 0.6593, 0.7353], ["N", 0.6069, 0.7525, 0.7829], ["Sr", 0.8388, 0.4428, 0.7066], ["O", 0.7657, 0.9506, 0.9144], ["O", 0.9849, 0.1558, 0.665], ["N", 0.381, 0.9903, 0.9043], ["N", 0.8343, 0.1886, 0.6159], ["O", 0.6094, 0.936, 0.8339], ["O", 0.2095, 0.2724, 0.7453], ["Ta", 0.1282, 0.1571, 0.6424], ["O", 0.6618, 0.3373, 0.6114], ["Ta", 0.0645, 0.3423, 0.7487], ["Ta", 0.1916, 0.776, 0.885], ["O", 0.2017, 0.9083, 0.854], ["O", 0.0696, 0.5935, 0.686], ["Ta", 0.6542, 0.4461, 0.6473], ["O", 0.3599, 0.8005, 0.7844], ["Ta", 0.8229, 0.0577, 0.694], ["N", 0.0179, 0.497, 0.9622], ["O", 0.2023, 0.5257, 0.7399], ["O", 0.4658, 0.0519, 0.8006], ["Sr", 0.9692, 0.8657, 0.9297], ["O", 0.2472, 0.1044, 0.7919], ["O", 0.2047, 0.8688, 0.6173], ["Sr", 0.9382, 0.7328, 0.8371], ["O", 0.8207, 0.6803, 0.9636], ["N", 0.7845, 0.6465, 0.6234], ["N", 0.5068, 0.0319, 0.6179], ["N", 0.8122, 0.8763, 0.6797], ["O", 0.7186, 0.079, 0.7816], ["Sr", 0.9912, 0.1859, 0.9317], ["Ta", 0.5821, 0.5772, 0.7987], ["Ta", 0.7106, 0.7605, 0.6474], ["N", 0.6271, 0.9535, 0.7151], ["N", 0.1803, 0.3353, 0.617], ["Ta", 0.3269, 0.9574, 0.9436], ["O", 0.0026, 0.011, 0.6158], ["O", 0.7068, 0.557, 0.6806], ["N", 0.2208, 0.7268, 0.9235], ["O", 0.5789, 0.2206, 0.722], ["O", 0.7988, 0.402, 0.6554], ["O", 0.1865, 0.3553, 0.9644], ["Sr", 0.6705, 0.7037, 0.7195], ["O", 0.2755, 0.3522, 0.6663], ["O", 0.092, 0.3096, 0.7885], ["Ta", 0.9202, 0.6134, 0.7696], ["O", 0.0112, 0.5384, 0.6156], ["Ta", 0.2939, 0.298, 0.7826], ["Sr", 0.0274, 0.401, 0.6525], ["N", 0.0903, 0.2699, 0.8619], ["Ta", 0.3506, 0.0475, 0.644], ["Sr", 0.6939, 0.826, 0.8709], ["O", 0.49, 0.9711, 0.965], ["Sr", 0.6696, 0.1204, 0.9271], ["Ta", 0.1318, 0.1143, 0.8651], ["Sr", 0.601, 0.7318, 0.943], ["Ta", 0.5556, 0.066, 0.6985], ["O", 0.4936, 0.4682, 0.6145], ["O", 0.9907, 0.7114, 0.89], ["Sr", 0.2653, 0.7382, 0.7139], ["O", 0.3114, 0.1612, 0.6144], ["N", 0.5064, 0.236, 0.659], ["Sr", 0.6379, 0.2633, 0.7723], ["O", 0.5026, 0.5012, 0.9657], ["O", 0.8164, 0.1503, 0.9658], ["O", 0.3553, 0.665, 0.9672], ["O", 0.3361, 0.6411, 0.6167], ["O", 0.5466, 0.5978, 0.9018], ["N", 0.3344, 0.1261, 0.9607], ["N", 0.9383, 0.2149, 0.7206], ["Ta", 0.684, 0.1875, 0.6345], ["O", 0.939, 0.3932, 0.8385], ["Ta", 0.0354, 0.4133, 0.873], ["Sr", 0.3854, 0.4832, 0.8638], ["Ta", 0.2757, 0.9359, 0.7813], ["Sr", 0.8358, 0.5059, 0.9318], ["Ta", 0.19, 0.5546, 0.9425], ["O", 0.6753, 0.8478, 0.616], ["Ta", 0.5676, 0.9076, 0.7953], ["O", 0.9283, 0.437, 0.7619], ["O", 0.1262, 0.0906, 0.9037], ["O", 0.297, 0.9591, 0.7432], ["Ta", 0.3657, 0.5008, 0.6374], ["O", 0.3323, 0.2292, 0.8571], ["O", 0.9556, 0.9684, 0.8468], ["Sr", 0.4473, 0.0862, 0.8524], ["O", 0.3804, 0.9407, 0.6779], ["N", 0.4863, 0.3959, 0.7707], ["N", 0.0875, 0.761, 0.7901], ["N", 0.7649, 0.563, 0.794], ["Sr", 0.3365, 0.226, 0.7049], ["N", 0.1925, 0.0458, 0.6649], ["O", 0.1737, 0.4355, 0.9104], ["Sr", 0.1833, 0.5692, 0.8074], ["N", 0.7214, 0.1409, 0.6736], ["O", 0.6672, 0.3214, 0.962], ["O", 0.361, 0.4645, 0.8098]]}, "definitions": "The barrier for holes is the channel's valence edge less the insulator's, and that for electrons is the insulator's conduction edge less the channel's. By our own rule, the glass's valence edge passes over one filled level for every 20 anions, which in oxides usually puts it 0.2 to 0.7 eV under the highest, and with nitrogen can put it further. Its conduction edge passes over up to as many empty levels that are spread over fewer than ten atoms.", "run_times": ["r²SCAN and HSE06 on the channel's crystal (8 atoms): 8 s on 16 vCPUs (Intel Xeon).", "melt, quench and vibrations of the glass with PET-MAD, 6 runs (101 atoms): 1,736 to 1,939 s each on 4 vCPUs (AMD EPYC).", "r²SCAN relaxation of the glass in the DFT code, 6 runs (101 atoms): 140 to 644 s each on 16 vCPUs (AMD EPYC, Intel Xeon).", "levels of the glass in the DFT code, once with HSE06 and twice with dielectric-dependent PBE0, 6 runs (101 atoms): 223 to 635 s each on 16 vCPUs (AMD EPYC, Intel Xeon).", "melt and quench of the insulator on the channel with PET-MAD, 10 runs (274 atoms): 1,279 to 1,775 s each on 16 vCPUs (AMD EPYC).", "r²SCAN relaxation of the stack in the DFT code, 10 runs (370 atoms): 214 to 928 s each on 16 vCPUs (AMD EPYC, Intel Xeon)."]}